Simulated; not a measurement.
{"formula": "NiIrZn", "space_group": "I4mm", "property": "Mössbauer parameters", "of": {"nucleus": "193Ir"}, "method": {"name": "r²SCAN", "program": "dft", "known_error": "These runs use the DFT code's usual PAW data, as the ground state did."}, "notes": ["The hyperfine field rests on the calculated magnetic order, leaves out its orbital and dipolar parts, which can be as large, and isn't given as a value. It has hardly been tested at this nucleus, and may be several times off.", "Spin–orbit coupling is left out, which can move the gradients at and beside Ir. In our tests it moved some heavy elements' by next to nothing, and Bi's in Bi₂Se₃ by over half.", "The gradients are those of the magnetic state, whose order, uneven filling of the orbitals or slight distortion can give a site a gradient or an asymmetry that the structure's symmetry forbids.", "The remaining notes are on the crystal's structure and ground state.", "The magnetic orders were compared without spin–orbit coupling, which is strong on Ir, and can change which is lowest.", "r²SCAN can give a metal moments that are too large, or that the real one lacks, and can choose the wrong order."], "values": {"sites": {"Ir": {"isomer_shift_mm_per_s": 0.19, "quadrupole_splitting_mm_per_s": 1.29, "Vzz_1e21_V_per_m2": 8.38, "asymmetry": 0, "Vzz_axis": "along c", "contact_hyperfine_field_T": null}}}, "structure": {"cell": {"a": 2.689, "c": 10.602}, "sites": [["Ni", "2a", 0, 0, 0], ["Ir", "2a", 0, 0, 0.3405], ["Zn", "2a", 0, 0, 0.6618]], "relaxed_in": "r²SCAN", "starting_structure": "a calculated one from the Alexandria database"}, "ground_state": {"method": "r²SCAN", "program": "dft", "energy_above_hull_meV_per_atom": 90, "magnetic_order": "antiferromagnetic"}, "notes_on_the_results": {"notes": ["The parameters are for atoms at rest. Velocities are for the γ ray of 73 keV. The splitting has the sign of eQVzz, for the ground level's tabulated quadrupole moment Q of +751 mb (Stone, IAEA, INDC(NDS)-0833, 2021).", "At Ir the calculation gives a contact hyperfine field of size 12.0 T.", "By Löwdin's projections in the DFT code, Ir's d orbitals hold 8.16 electrons, and dxy + dx²−y² − (dxz + dyz)/2 − dz² is −0.18, with z along the axis of Vzz. These counts move charge from anions to cations, so they compare only between sites with like neighbours, and to about 0.03 electron. A positive imbalance makes Vzz more positive, but uneven p orbitals, which aren't counted, often outweigh it.", "The isomer shift is against Ir metal, from the density at the nucleus by a straight line that is fitted to the measured shifts of 7 sites. So few sites make the known error itself unsure, and five of them are complex ions, which we calculated in salts of our own choice."]}, "run_times": {"this_property": ["r²SCAN single point with electric field gradients (6 atoms, 5,120 k-points, spin-polarised): 5.1 min on 4 vCPUs (Intel Xeon).", "r²SCAN single point with electric field gradients on a coarser k-mesh as a check (6 atoms, 2,312 k-points, spin-polarised): 53 s on 4 vCPUs (Intel Xeon).", "r²SCAN single point (6 atoms, 3,200 k-points, spin-polarised): 58 s on 16 vCPUs (Intel Xeon).", "Together these used 40 vCPU-minutes."]}}